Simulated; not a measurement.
{"formula": "K3Tl2S4", "space_group": "C2/c", "property": "plasma frequency and Fermi velocity", "method": {"name": "r²SCAN+rVV10", "program": "The DFT code and BoltzTraP2 26.3.1", "known_error": "In our tests on 28 metals, its plasma frequencies missed the measured ones by 13% in the median and were mostly too high, most of all in the magnets Fe and FeSn, at 1.7 and 2.6 times the measured."}, "notes": ["BoltzTraP2 interpolated the bands from 320 irreducible k-points. The sums over the Fermi surface are at 300 K, without spin–orbit coupling. The plasma frequency is Drude's, unscreened. All electrons are taken to have one mean free path λ, which isn't calculated. Correlations that make electrons heavier are left out."], "caution": "The crystal's structure or ground state is in some doubt; see the notes after the results.", "structure": {"cell": {"a": 13.528, "b": 10.905, "c": 7.399, "beta": 90.6}, "sites": [["K", "4e", 0, 0.1093, 0.25], ["K", "8f", 0.1179, 0.3701, -0.04], ["Tl", "8f", 0.1956, 0.124, 0.6], ["S", "8f", 0.1155, 0.3304, 0.4685], ["S", "8f", 0.1542, 0.0816, 0.9385]], "relaxed_in": "r²SCAN+rVV10", "starting_structure": "a calculated one from the Alexandria database"}, "values": {"plasma_frequency_eV": 1.23, "rms_fermi_velocity_1e5_m_per_s": 1.83, "resistivity_times_mean_free_path_1e-16_ohm_m2": 66.2, "lowest_plasma_frequency_eV": 0.52, "highest_plasma_frequency_eV": 1.96, "resistivity_times_mean_free_path_along_best_axis_1e-16_ohm_m2": 27.1, "resistivity_times_mean_free_path_along_worst_axis_1e-16_ohm_m2": 296}, "ground_state": {"method": "r²SCAN+rVV10", "program": "dft", "energy_above_hull_meV_per_atom": 68, "magnetic_order": "none"}, "notes_on_the_results": {"notes": ["The plasma frequency is 1.96 eV along c, 0.64 along b and 0.52 along a, with a root mean square of 1.23. On their own k-mesh, these sums have 0.52 states per eV and atom at the Fermi level.", "The resistivity times λ is 27.1 × 10⁻¹⁶ Ω m² along c, 198 along b and 296 along a, with a harmonic mean of 66.2.", "The remaining notes are on the crystal's structure and ground state.", "The crystal's relaxation moved far from the starting structure."]}, "run_times": {"this_property": ["r²SCAN+rVV10 single point with band energies, 5 runs (18 atoms, 90 k-points): from 12 s (bands at 44 k-points) to 63 s (bands at 320 k-points) on 16 vCPUs (Intel Xeon), summing to 3.4 min.", "BoltzTraP2, band interpolation and Boltzmann transport, 3 runs (18 atoms, 4 bands): from 2 s (44 irreducible k-points) to 2 s (320 irreducible k-points) on 4 vCPUs (Intel Xeon), summing to 6 s.", "Together these used 54 vCPU-minutes."]}}